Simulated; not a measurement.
{"formula": "TiNbMnCo", "space_group": "P4mm", "property": "plasma frequency and Fermi velocity", "method": {"name": "r²SCAN", "program": "The DFT code and BoltzTraP2 26.3.1", "known_error": "In our tests on 28 metals, its plasma frequencies missed the measured ones by 13% in the median and were mostly too high, most of all in the magnets Fe and FeSn, at 1.7 and 2.6 times the measured."}, "notes": ["BoltzTraP2 interpolated the bands from 5566 irreducible k-points. The sums over the Fermi surface are at 300 K, without spin–orbit coupling. The plasma frequency is Drude's, unscreened. All electrons are taken to have one mean free path λ, which isn't calculated. Correlations that make electrons heavier are left out.", "These are the figures of the magnetic order that is given, and can change much with that order.", "The remaining notes are on the crystal's structure and ground state.", "r²SCAN puts the magnetic metals Cr, Fe and Co too low in energy beside many of their compounds, so one that has been made can seem unstable, most of all where that element is among its competing phases.", "r²SCAN can give a metal moments that are too large, or that the real one lacks, and can choose the wrong order."], "values": {"plasma_frequency_eV": 4.07, "rms_fermi_velocity_1e5_m_per_s": 3.57, "resistivity_times_mean_free_path_1e-16_ohm_m2": 11.8, "lowest_plasma_frequency_eV": 4.02, "highest_plasma_frequency_eV": 4.17, "resistivity_times_mean_free_path_along_best_axis_1e-16_ohm_m2": 11.0, "resistivity_times_mean_free_path_along_worst_axis_1e-16_ohm_m2": 12.3, "spin_polarisation_of_current_percent": 19}, "structure": {"cell": {"a": 3.03, "c": 5.995}, "sites": [["Ti", "1a", 0, 0, 0], ["Nb", "1a", 0, 0, 0.4903], ["Mn", "1b", 0.5, 0.5, 0.2445], ["Co", "1b", 0.5, 0.5, 0.7528]], "relaxed_in": "r²SCAN", "starting_structure": "a calculated one from the Alexandria database"}, "ground_state": {"method": "r²SCAN", "program": "dft", "energy_above_hull_meV_per_atom": 70, "magnetic_order": "ferromagnetic"}, "notes_on_the_results": {"notes": ["The plasma frequency is 4.02 eV in the ab plane and 4.17 along c, with a root mean square of 4.07.", "The resistivity times λ is 12.3 × 10⁻¹⁶ Ω m² in the ab plane and 11.0 along c, with a harmonic mean of 11.8.", "The mean plasma frequency is 3.14 eV for the majority spin and 2.59 eV for the minority spin, which add in squares. In these sums the two spins have 0.56 and 0.13 states per eV and atom, with root-mean-square velocities of 3.05 and 5.29 × 10⁵ m/s. With one relaxation time, the current's spin polarisation is 19%, in favour of the majority spin."]}, "run_times": {"this_property": ["r²SCAN single point with band energies, 14 runs (4 atoms, 3,872 k-points, spin-polarised): from 8 s (bands at 135 k-points) to 65 s (bands at 1,088 k-points) on 16 vCPUs, summing to 5.3 min.", "BoltzTraP2, band interpolation and Boltzmann transport, 4 runs (4 atoms, 7 bands): from 10 s (324 irreducible k-points) to 47 s (2,176 irreducible k-points) on 4 vCPUs (Intel Xeon), summing to 81 s.", "BoltzTraP2, band interpolation and Boltzmann transport (4 atoms, 7 bands, 5,566 irreducible k-points): 3.1 min on 32 vCPUs (AMD EPYC).", "Together these used 3.2 vCPU-hours."]}}